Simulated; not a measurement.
{"formula": "ScAlV2O6", "space_group": "P1", "property": "spontaneous polarisation and its reversal", "method": {"name": "r²SCAN+U (U = 1 eV on V), with a search for a non-polar structure from which the Berry phase could be followed, at 0 K", "program": "The DFT code, with our own scripts for that search", "known_error": "The error of these figures isn't known, since our tests against measurement counted no such run."}, "notes": ["References were sought only in the crystal's primitive cell. An antipolar order that needs a larger cell wasn't tried, and could lie far lower, even below the crystal.", "The remaining notes are on the crystal's structure and ground state.", "In our tests on oxides, the gap in r²SCAN with a U missed measured ones by 0.5 eV on average, and was about as often too wide as too narrow.", "r²SCAN+U can choose the wrong magnetic order, or give one to a crystal that really has none.", "With a U, an order of the d orbitals can distort a crystal far more than it really does."], "caution": "Some of these results are doubtful; see the notes after them.", "structure": {"cell": {"a": 5.037, "b": 5.049, "c": 5.399, "alpha": 63.01, "beta": 62.3, "gamma": 60.69}, "sites": [["Sc", "1a", 0, 0, 0], ["Al", "1a", 0.5159, 0.5048, 0.4778], ["V", "1a", 0.2099, 0.1982, 0.3827], ["V", "1a", 0.718, 0.703, 0.8681], ["O", "1a", 0.1291, 0.4219, 0.6693], ["O", "1a", 0.3244, 0.9002, 0.1849], ["O", "1a", 0.4289, 0.7839, 0.6702], ["O", "1a", 0.5937, 0.3142, 0.1909], ["O", "1a", 0.7968, 0.1314, 0.6624], ["O", "1a", 0.8997, 0.5985, 0.1836]], "relaxed_in": "r²SCAN+U (U = 1 eV on V)", "starting_structure": "a calculated one from the Alexandria database"}, "values": {"spontaneous_polarisation_μC_per_cm2": null, "switching_barrier_upper_bound_meV_per_atom": null, "polar_well_depth_upper_bound_meV_per_atom": null, "ideal_switching_field_upper_bound_MV_per_cm": null}, "ground_state": {"method": "r²SCAN+U", "program": "dft", "energy_above_hull_meV_per_atom": 51, "magnetic_order": "ferromagnetic"}, "notes_on_the_results": {"notes": ["No polarisation or barrier is given. The reference is a non-polar structure halfway to the reversed crystal, but a point on the way to it couldn't be calculated. Each atom is taken straight to a nearby place of its kind in the reversed copy, so routes on which a group turns far, and most on which layers slide, aren't tried.", "Relaxed with its symmetry held, the reference has space group R-3, and came out 43.6 meV per atom above the crystal.", "With its own axes and origin, it has a = 5.042 Å and c = 14.767 Å, with Sc at 3a (0, 0, 0), Al at 3b (0, 0, 0.5), V at 6c (0, 0, 0.1909) and O at 18f (0.0079, 0.372, 0.7638).", "This reference did relax, but we give no depth for the polar well where a calculation on its route failed or is in doubt.", "With a U this crystal's electrons have several states, which weren't searched again in the reference. That could therefore lie lower, so its energy, the well's depth and the field aren't given as values. Where a reference slides back into the crystal, it is relaxed again from a symmetric filling of the orbitals, which can leave it tens of meV per atom too high.", "The remaining notes are on the crystal's structure and ground state.", "The crystal's relaxation began in space group R3 with 10 atoms in the primitive cell, and didn't keep that symmetry."]}, "run_times": {"this_property": ["r²SCAN+U relaxation, 3 runs (10 atoms, spin-polarised): from 11 s (100 k-points, 2 steps) to 88 s (432 k-points, 2 steps) on 16 vCPUs, summing to 2.4 min.", "r²SCAN+U single point with band energies, 2 runs (10 atoms, 432 k-points, spin-polarised): 23 s (bands at 37 k-points) and 50 s (bands at 260 k-points) on 16 vCPUs.", "r²SCAN+U single point with Berry-phase polarisation, 3 runs (10 atoms, 448 k-points, spin-polarised): 71 s to 2.8 min each on 16 vCPUs (Intel Xeon), summing to 5.5 min.", "r²SCAN+U single point with Berry-phase polarisation, with its SCF unconverged, 2 runs (10 atoms, 448 k-points, spin-polarised): 2.7 to 7.0 min each on 16 vCPUs (Intel Xeon).", "Together these used 5.0 vCPU-hours."]}}